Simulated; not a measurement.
{"formula": "MnS", "space_group": "F-43m", "property": "relaxed structure and ground state", "method": {"name": "r²SCAN+D4", "program": "dft", "in_general": "The crystal is relaxed with density functional theory in a plane-wave PAW code, using r²SCAN+D4, with spin. That is r²SCAN, a meta-GGA functional, with the D4 correction for dispersion forces. DFT starts from a learned potential's guess (PET-MAD or PET-OMat) where that lies near the starting structure, and from the starting structure too where the guess goes far. A few collinear magnetic orders are tried wherever a moment survives, and the relaxation keeps the starting symmetry unless such an order lowers it. All this is at 0 K, for perfectly ordered crystals, without zero-point energy, spin–orbit coupling or a Hubbard U. D4 adds an attraction between pairs of atoms, whose strength goes by their elements, their numbers of neighbours and their estimated charges, and a term for triples. For many elements the pairs' strength can change abruptly with the number of neighbours, which put steps of up to 40 meV per atom in the energies of their measured crystals as we scaled the cells. Such steps turned up with Be, Na, Mg, K, Ca, Cr, Mn, Fe, Co, Ni, Rb, Sr, Tc, Ru, Pd, In, Sn, Cs, Ba, Eu, Re, Os, Tl and Pb, though seldom with some of them. Smaller ones, of up to about 7 meV per atom, also turned up with some of the other elements, most often Mo and W."}, "notes": ["The dispersion term of r²SCAN+D4 can change abruptly with an atom's number of neighbours. As we scaled measured crystals' cells, this put steps of up to 36 meV per atom in the energies of some with Mn. We didn't check this crystal or its elements' references for such a step. One could make its cell and energy wrong."], "values": {"volume_Å3_per_atom": 20.97, "density_g_per_cm3": 3.44, "formation_energy_eV_per_atom": -1.148, "band_gap_eV": 2.03, "least_direct_gap_eV": 2.12, "magnetic_order": "antiferromagnetic", "net_spin_moment_μB_per_formula_unit": 0.0, "largest_atomic_spin_moment_μB": 4.1}, "structure": {"cell": {"a": 5.515}, "sites": [["Mn", "4a", 0, 0, 0], ["S", "4c", 0.25, 0.25, 0.25]], "relaxed_in": "r²SCAN+D4", "starting_structure": "a measured one from the Crystallography Open Database", "before_relaxation": {"space_group": "F-43m", "cell": {"a": 5.6}, "sites": [["Mn", "4a", 0, 0, 0], ["S", "4c", 0.25, 0.25, 0.25]]}}, "measured": ["Measured at an unlisted temperature: a = 5.600 Å (Wyckoff, Crystal Structures, volume 1, 1963; COD 9008854). The relaxed volume is 4.5% smaller."], "notes_on_the_results": {"notes": ["Relaxed MnS: space group F-43m, 2 atoms in the primitive cell, 20.97 Å³ per atom, 3.44 g/cm³", "Neighbours: Mn has 4 S at 2.39 Å [MnS₄ tetrahedron]. S has 4 Mn at 2.39 Å. The shortest Mn–Mn distance is 3.90 Å.", "Formation energy: −1.148 eV per atom, from antiferromagnetic δ-Mn (space group Im-3m, not its usual form) and orthorhombic S₈ (space group Fddd).", "Magnetism: antiferromagnetic, with no net moment. Spins are opposed in 2/3 of the Mn–Mn pairs at 3.90 Å and in 1/3 at 5.52 Å. The moments within atomic spheres, whose radii are about 0.4 of each atom's shortest bond and so grow with it, are Mn ±4.10 μB.", "This is the lowest state found from four collinear starts. On the structure relaxed from parallel spins, rougher runs with fewer k-points give the states these energies in meV per Mn, by the share of Mn–Mn pairs that are opposed: this order (2/3 at 3.98 Å and 1/3 at 5.63 Å), −181; 2/3 at 3.98 Å and none at 5.63 Å, −177; half at 3.98 Å and all at 5.63 Å, −136; parallel, 0. With each relaxed and with the full k-points, this state lies 208 meV per Mn below parallel spins.", "This order strains the crystal by up to 0.6%, which is averaged out in the structure above.", "Band gap (r²SCAN+D4): 2.03 eV, indirect. The least direct gap is 2.12 eV. That is in the zone of the magnetic cell, which is 4 times as large as the crystal's primitive cell and folds its bands."]}, "run_times": {"this_calculation": ["r²SCAN+D4 single point, 13 runs (spin-polarised): from 4 s (2 atoms, 8×8×8 k-mesh, light settings) to 46 s (8 atoms, 256 k-points) on 4 vCPUs (Intel Xeon), summing to 3.9 min.", "r²SCAN+D4 relaxation, 3 runs (spin-polarised): from 28 s (2 atoms, 432 k-points, 4 steps) to 99 s (8 atoms, 75 k-points, 6 steps) on 4 vCPUs (Intel Xeon), summing to 3.0 min.", "r²SCAN+D4 single point with band energies (8 atoms, 256 k-points, bands at 62 k-points, spin-polarised): 16 s on 16 vCPUs (Intel Xeon).", "r²SCAN+D4 single point with band energies (8 atoms, 256 k-points, bands at 11 k-points, spin-polarised): 54 s on 4 vCPUs (Intel Xeon).", "Together these used 36 vCPU-minutes."]}}